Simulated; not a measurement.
{"formula": "La5Cu2Al", "space_group": "I4/mcm", "property": "Bader charges", "method": {"name": "r²SCAN, with Bader's analysis of the density", "program": "our DFT code", "known_error": "In our tests on over 100 crystals, our DFT code's and VASP's mean charges of an element differed by 0.01 e in the median, and by about 0.3 e at most, in perchlorates, where our DFT code's match a calculation with all the electrons."}, "notes": ["Sites are numbered by element in the order of the structure's list, and are given only where an element's atoms differ by 0.05 e or more.", "A Bader charge is not an oxidation state: in a salt it's usually smaller, and in an alloy it also counts how the atoms share the space.", "Our own script averages the atoms' charges, and gives any maximum of the density on a bond between two like atoms of a non-metal or metalloid to those atoms.", "Electrons between the atoms, as in an electride, count as an atom's unless the density has a maximum there."], "caution": "The crystal's structure or ground state is in some doubt; see the notes after the results.", "values": {"mean_charges_e": {"La": 0.88, "Cu": -1.36, "Al": -1.69}, "charges_of_unlike_sites_e": {"La1": 0.96, "La2": 0.86}, "mean_basin_volumes_Å3": {"La": 28.2, "Cu": 25.8, "Al": 35.9}}, "structure": {"cell": {"a": 8.3, "c": 13.261}, "sites": [["La", "4c", 0, 0, 0], ["La", "16l", 0.1597, 0.6597, 0.1454], ["Cu", "8h", 0.3781, 0.8781, 0], ["Al", "4a", 0, 0, 0.25]], "relaxed_in": "r²SCAN", "starting_structure": "a calculated one from the Alexandria database"}, "ground_state": {"method": "r²SCAN", "program": "our DFT code", "energy_above_hull_meV_per_atom": 41, "magnetic_order": "ferromagnetic", "kind_of_order_is_decided_in_this_method": false}, "notes_on_the_results": {"notes": ["The remaining notes are on the crystal's structure and ground state.", "The magnetic order is undecided, since a rougher run with opposed spins, which are slight within the atomic spheres, ended near or below parallel spins and wasn't followed up. DFT often gives a metal weak moments that the real one lacks, so this one's may not be real."]}, "run_times": {"this_property": ["Our DFT code, r²SCAN single point with Bader charges (16 atoms, 200 k-points, spin-polarised): 60 s on 16 vCPUs (AMD EPYC)."]}}